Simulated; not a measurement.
{"formula": "Bi2GeO5", "space_group": "Cmc2_1", "property": "band gap", "method": {"name": "HSE06, without phonons or spin–orbit coupling, but for the values that name the coupling", "program": "dft", "known_error": "In our tests on 56 compounds of Tl, Pb or Bi, HSE06 without spin–orbit coupling missed the measured gap by 0.5 eV on average, and was usually too wide."}, "notes": ["The change that spin–orbit coupling makes to the gap is from HSE06 made self-consistent with it.", "In our tests on 16 gaps under 4 eV, HSE06 with the coupling was 0.2 eV narrower than measured on average, and it can be 1 eV narrower in an ionic crystal.", "Coordinates of k are in the reciprocal axes of the conventional cell."], "caution": "The crystal's structure or ground state is in some doubt; see the notes after the results.", "structure": {"cell": {"a": 15.722, "b": 5.52, "c": 5.402}, "sites": [["Bi", "8b", 0.1684, 0.2194, 0], ["Ge", "4a", 0, 0.3138, 0.4577], ["O", "4a", 0, 0.4164, 0.7717], ["O", "8b", 0.0959, 0.1682, 0.4064], ["O", "8b", 0.2481, 0.0147, 0.7235]], "relaxed_in": "r²SCAN", "starting_structure": "a calculated one from the Materials Project"}, "values": {"band_gap_eV": 3.76, "gap_type": "indirect", "valence_top_at": "Γ", "conduction_bottom_at": "zone-boundary point k = (1, 0, 0)", "least_direct_gap_eV": 3.86, "least_direct_gap_at": "Γ", "band_gap_with_spin_orbit_eV": 3.48, "least_direct_gap_with_spin_orbit_eV": 3.64}, "measured": ["Measured on Bi2GeO5 (orthorhombic, Cmc21): optical gap 3.35 eV (powder, nanostructure, from absorption edge near 370 nm, nanosheet microflowers, UV-vis diffuse reflectance)."], "ground_state": {"method": "r²SCAN", "program": "dft", "energy_above_hull_meV_per_atom": 8, "band_gap_eV": 3.01, "band_gap_with_spin_orbit_eV": 2.74, "magnetic_order": "none"}, "notes_on_the_results": {"notes": ["The remaining notes are on the crystal's structure and ground state.", "Learned potentials relaxed some other structures of this formula and put them higher, and DFT didn't calculate them, so one may still be lower."]}, "run_times": {"this_property": ["HSE06 single point (16 atoms, 24 k-points): 34 s on 16 vCPUs (AMD EPYC).", "HSE06 single point with band energies (16 atoms, 3×3×3 k-mesh, bands at 1 k-point): 33 s on 16 vCPUs (AMD EPYC).", "HSE06+SOC single point with band energies (16 atoms, 3×3×3 k-mesh, bands at 1 k-point): 2.1 min on 32 vCPUs (AMD EPYC).", "Together these used 85 vCPU-minutes."]}}